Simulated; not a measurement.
{"formula": "ScMn3B2", "space_group": "P6/mmm", "property": "optical response and colour of a metal", "method": {"name": "r²SCAN", "program": "dft", "known_error": "In our tests on 21 metals, its reflectance near 633 nm missed the measured one by 4 percentage points in the median, but by 19 to 28 in copper, TiN and AuAl₂, and in an earlier test by 38 in VN."}, "notes": ["The spectrum is that of independent particles, without local fields or spin–orbit coupling. The free electrons' damping isn't calculated, but taken as 0.1 eV. The transitions between bands are smeared by 0.1 eV, and their lifetimes, which would smooth peaks and dips, are left out.", "A reflectance is a flat surface's at normal incidence, and the colour is that of its mirror reflection in daylight. They and ε are means over polarisations. The film is free-standing and has that mean ε, and the sunlight is AM1.5G. The sphere is far smaller than the wavelength, and a value for a range is a mean over photon energy.", "These are the figures of the magnetic order that is given, and can change much with that order. The plasma energy and colour can be far off if the moments are false.", "The lowest plasmon is taken as the first energy at which ε₁ rises through zero with an ε₂ under 2, or under 5 if that zero is sharp. The strongest peak of energy loss can lie far higher. Over 8 eV ε₁ often grazes zero, so the plasmon can be many eV wide, and another zero could have counted. Its energy hasn't been tested against measurement.", "The remaining notes are on the crystal's structure and ground state.", "r²SCAN can give a metal moments that are too large, or that the real one lacks, and can choose the wrong order."], "structure": {"cell": {"a": 5.129, "c": 3.004}, "sites": [["Sc", "1a", 0, 0, 0], ["Mn", "3g", 0.5, 0, 0.5], ["B", "2c", "1/3", "2/3", 0]], "relaxed_in": "r²SCAN", "starting_structure": "a calculated one from the Alexandria database"}, "values": {"unscreened_plasma_energy_of_free_electrons_eV": 3.77, "least_unscreened_plasma_energy_over_polarisations_eV": 2.78, "polarisation_of_plasmon_and_onset": "along c", "lowest_plasmon_eV": 19.37, "interband_onset_eV": null, "reflectance_percent": {"450 nm": 49, "550 nm": 47, "633 nm": 48, "650 nm": 48}, "permittivity_at_633_nm": {"ε1": 5.0, "ε2": 18}, "interband_ε2": {"0.5 eV": 44, "0.75 eV": 25, "1 eV": 21, "1.25 eV": 22, "1.5 eV": 17, "2 eV": 17, "3 eV": 13, "5 eV": 8.5}, "colour_CIELAB": {"L*": 75, "a*": -1, "b*": -1, "C*": 2}, "sunlight_absorbed_by_an_opaque_piece_percent": 48, "daylight_through_a_10_nm_film_percent": 25, "width_of_hyperbolic_range_eV": 0.0, "absorption_of_a_small_sphere_in_water_um2_per_um3": {"400 to 700 nm": 14, "700 to 1350 nm": 6.5}, "mean_interband_ε2_from_800_to_2500_nm": 24}, "ground_state": {"method": "r²SCAN", "program": "dft", "energy_above_hull_meV_per_atom": 92, "magnetic_order": "ferromagnetic"}, "notes_on_the_results": {"notes": ["The free electrons' plasma energy is 3.77 eV (2.8 across c and 5.2 along c). The plasmon is given for light polarised along c, where the crystal conducts best. That polarisation's ε₁ first rises through zero at 1.59 eV, but with an ε₂ of 12 that is too damped to count as a plasmon. The lowest zero that is sharp, or has little loss, is the plasmon at 19.37 eV.", "For light polarised along c, the ε₂ of the transitions between bands is already over 1 at 0.3 eV, the lowest energy that is looked at, so no onset is given. A clear window, in which it stays under 1 just above the plasmon, is looked for only where the plasmon lies under 5 eV.", "At 633 nm, by axis, ε is 5.6 + 21i across c and 3.7 + 12i along c. Depending on the polarisation, it reflects 51% across c and 41% along c, a contrast of 10 points.", "The absorption of a small sphere of it in water has no strong, clear peak between 0.5 and 5 eV, but rises to 53 μm² per μm³ by 5 eV. The sphere's plasmon needs ε₁ near −3.5 and a small ε₂.", "From 4.45 eV to 5.36 eV, ε₁ is negative for one polarisation and positive for another, and that is the widest of several such stretches. But to count as hyperbolic it has to be larger in size than ε₂ in both, and no such range is 0.05 eV wide. Within that stretch it comes nearest at 5.16 eV, where ε is 0.97 + 7.7i across c and −1.6 + 9.3i along c."]}, "run_times": {"this_property": ["r²SCAN single point with independent-particle optics (6 atoms, 1,600 k-points, 80 bands, k·p interpolation between the k-points, spin-polarised): 1.9 min on 4 vCPUs (Intel Xeon)."]}}